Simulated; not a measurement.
{"formula": "CaAgRhF6", "space_group": "P4_2nm", "property": "spin–orbit splittings at the band edges", "method": {"name": "r²SCAN with spin–orbit coupling", "program": "dft", "known_error": "In our tests on 11 semiconductors with no atom heavier than tellurium, r²SCAN's split-off energies were typically 5% under the measured ones (in Carrier and Wei, arXiv:cond-mat/0403409), while its gaps are usually too narrow, and its spin splittings have had only one test against measurement (Sakano et al., arXiv:1205.3005)."}, "notes": ["The bands, and so the gap, were made self-consistent with spin–orbit coupling, with no atom moved.", "Coordinates of k are in the reciprocal axes of the conventional cell.", "The remaining notes are on the crystal's structure and ground state.", "r²SCAN puts Cu's and Ag's filled d levels too high, so such a compound's gap is typically 1 to 2 eV too narrow, and can close."], "caution": "Some of these results are doubtful; see the notes after them.", "values": {"r²SCAN_gap_without_the_coupling_eV": 2.16, "r²SCAN_gap_with_the_coupling_eV": 2.14, "valence_top_at": "near k = (0.46, 0.46, 0.5)", "conduction_bottom_at": "A", "valence_spin_splitting_meV": 14, "valence_spin_splitting_coefficient_α_eV_Å": 0.1, "conduction_spin_splitting_meV": 0, "conduction_spin_splitting_coefficient_α_eV_Å": "under 0.05"}, "structure": {"cell": {"a": 5.111, "c": 10.268}, "sites": [["Ag", "2a", 0, 0, 0], ["Ca", "2a", 0, 0, 0.3274], ["Rh", "2a", 0, 0, 0.664], ["F", "4c", 0.1767, 0.1767, 0.5151], ["F", "4c", 0.1895, 0.1895, 0.805], ["F", "4c", 0.2251, 0.2251, 0.1721]], "relaxed_in": "r²SCAN", "starting_structure": "a calculated one from the Alexandria database"}, "ground_state": {"method": "r²SCAN", "program": "dft", "energy_above_hull_meV_per_atom": 38, "magnetic_order": "none"}, "notes_on_the_results": {"notes": ["r²SCAN's gap with the coupling, 2.14 eV, is well under HSE06's with spin–orbit coupling, 3.83, which can make the spin splittings many times too large.", "Without the coupling, neither edge is a threefold level that lies clear of the other bands, so no split-off energy is given.", "Spins at the valence edge: the band's two branches lie 14 meV apart. The edge lies 0.072 Å⁻¹ from A, where time reversal makes them meet, and 3.7 meV higher than the band there. Near A they part by 2αk, with a linear coefficient α of 0.10 eV Å across [0 0 1] and next to nothing along it. The spins circle round the point at right angles to k, in Rashba's pattern. Their component along any one axis makes up at most 50% of their squared length, with each direction of k weighted by its splitting squared. Rashba's pattern makes up 100% of the spins' squared length, with the same weights.", "Spins at the conduction edge: the band's two branches lie within 1 meV of each other. Near A they have no splitting that is linear in k, or one with a coefficient under 0.05 eV Å. The fit gives about 0.018, which is too small to be resolved here."]}, "run_times": {"this_property": ["r²SCAN+SOC single point with band energies (18 atoms, 75 k-points, with a search for the band edges over many further k-points): 59 s on 16 vCPUs (AMD EPYC)."]}}